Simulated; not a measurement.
{"series": "A free film of a compound in the phase monoclinic (P2₁/c) with (010) faces, 6 layers of cations thick, at +1.5% biaxial strain, bare", "what_changes": "the compound", "about": "These values are gathered from the members' own records, and the series may have further members that aren't given here. A pair of members is compared in the methods that have both. The methods disagree on it if two put it in opposite orders, each by more than any stated margin, and it's otherwise too close to tell if one is within that margin. Signs are counted likewise. A percentage is null where the mean size is within the margin. Agreement between methods doesn't show that they're right.", "quantities": [{"quantity": "the mean surface energy of its two faces, in J/m²", "methods_and_checks": ["Single points, in VASP unless another code is named, on r²SCAN+rVV10 structures that the learned potential PET-MAD searched, at 0 K with static nuclei. One-shot HSE06 is HSE06's energy and levels on r²SCAN+rVV10's orbitals, without self-consistency. r²SCAN+rVV10's bare surface energies, as means over Wulff shapes, against 17 measured on oxides, nearly all by calorimetry on powders: 28% off on average (our mark is 25%), and 7 are too large in size; the changes between them are 79% off (mark 50%), and 37 of 49 go the right way. This missed our marks. The measurements disagree too: monoclinic ZrO2 has 3.45 J/m² by its heat of solution (Radha et al., 2009), and 1.93 by that of adsorbing water (Drazin and Castro, 2015). r²SCAN+rVV10's shifts of the outer atoms, against 18 from diffraction on TiO2, Al2O3, MgO and ZnO: 64% off on average (our mark is 40%), and 12 are too large in size; 16 of 18 have the right sign. This missed our marks. A search with twice the effort, from another seed, found a lower form, by over 0.02 J/m², in 0 of 40 bare films that keep their phase. The largest gain was 0.00 J/m², or 0% of their mean surface energy. The records give the forms so found, but a film with no such start may have missed as much."], "members": [{"member": "HfO2", "r²SCAN+rVV10": 1.864, "r²SCAN": 1.641, "PBEsol": 1.55, "LDA": 1.818, "one-shot HSE06": 1.53, "HSE06": 1.53}, {"member": "ZrO2", "r²SCAN+rVV10": 1.669, "r²SCAN": 1.462, "PBEsol": 1.411, "LDA": 1.675, "one-shot HSE06": 1.398, "HSE06": 1.398}, {"member": "Hf0.5Zr0.5O2", "r²SCAN+rVV10": 1.754, "r²SCAN": 1.539, "PBEsol": 1.47, "LDA": 1.737, "one-shot HSE06": 1.454, "HSE06": 1.454}], "agreement": {"margin": 0.02, "all methods": {"on_each_member's_sign": {"agree": 3, "disagree": 0}, "on_each_pair's_order": {"agree": 3, "disagree": 0}}, "r²SCAN against r²SCAN+rVV10": {"on_each_member's_sign": {"agree": 3, "disagree": 0}, "on_each_pair's_order": {"agree": 3, "disagree": 0}, "mean_difference": -0.215, "mean_absolute_difference_as_percent_of_the_mean_size": 12.2, "mean_absolute_difference_in_changes_between_members_as_percent_of_their_mean_size": 8.2}, "PBEsol against r²SCAN+rVV10": {"on_each_member's_sign": {"agree": 3, "disagree": 0}, "on_each_pair's_order": {"agree": 3, "disagree": 0}, "mean_difference": -0.285, "mean_absolute_difference_as_percent_of_the_mean_size": 16.2, "mean_absolute_difference_in_changes_between_members_as_percent_of_their_mean_size": 28.7}, "LDA against r²SCAN+rVV10": {"on_each_member's_sign": {"agree": 3, "disagree": 0}, "on_each_pair's_order": {"agree": 3, "disagree": 0}, "mean_difference": -0.019, "mean_absolute_difference_as_percent_of_the_mean_size": 1.3, "mean_absolute_difference_in_changes_between_members_as_percent_of_their_mean_size": 26.7}, "one-shot HSE06 against r²SCAN+rVV10": {"on_each_member's_sign": {"agree": 3, "disagree": 0}, "on_each_pair's_order": {"agree": 3, "disagree": 0}, "mean_difference": -0.302, "mean_absolute_difference_as_percent_of_the_mean_size": 17.1, "mean_absolute_difference_in_changes_between_members_as_percent_of_their_mean_size": 32.3}, "HSE06 against r²SCAN+rVV10": {"on_each_member's_sign": {"agree": 3, "disagree": 0}, "on_each_pair's_order": {"agree": 3, "disagree": 0}, "mean_difference": -0.302, "mean_absolute_difference_as_percent_of_the_mean_size": 17.1, "mean_absolute_difference_in_changes_between_members_as_percent_of_their_mean_size": 32.3}}}, {"quantity": "the film's energy over the compound's usual crystal, in meV per cation", "methods_and_checks": ["Single points, in VASP unless another code is named, on r²SCAN+rVV10 structures that the learned potential PET-MAD searched, at 0 K with static nuclei. One-shot HSE06 is HSE06's energy and levels on r²SCAN+rVV10's orbitals, without self-consistency. r²SCAN+rVV10's bare surface energies, as means over Wulff shapes, against 17 measured on oxides, nearly all by calorimetry on powders: 28% off on average (our mark is 25%), and 7 are too large in size; the changes between them are 79% off (mark 50%), and 37 of 49 go the right way. This missed our marks. The measurements disagree too: monoclinic ZrO2 has 3.45 J/m² by its heat of solution (Radha et al., 2009), and 1.93 by that of adsorbing water (Drazin and Castro, 2015). r²SCAN+rVV10's shifts of the outer atoms, against 18 from diffraction on TiO2, Al2O3, MgO and ZnO: 64% off on average (our mark is 40%), and 12 are too large in size; 16 of 18 have the right sign. This missed our marks. A search with twice the effort, from another seed, found a lower form, by over 0.02 J/m², in 0 of 40 bare films that keep their phase. The largest gain was 0.00 J/m², or 0% of their mean surface energy. The records give the forms so found, but a film with no such start may have missed as much."], "members": [{"member": "HfO2", "r²SCAN+rVV10": 538.3, "r²SCAN": 468.5, "PBEsol": 448.6, "LDA": 538.5, "one-shot HSE06": 437.2, "HSE06": 437.0}, {"member": "ZrO2", "r²SCAN+rVV10": 489.0, "r²SCAN": 423.7, "PBEsol": 417.9, "LDA": 505.7, "one-shot HSE06": 407.8, "HSE06": 407.8}, {"member": "Hf0.5Zr0.5O2", "r²SCAN+rVV10": 510.0, "r²SCAN": 442.4, "PBEsol": 430.4, "LDA": 519.6, "one-shot HSE06": 419.5, "HSE06": 419.3}], "agreement": {"margin": 3.0, "all methods": {"on_each_member's_sign": {"agree": 3, "disagree": 0}, "on_each_pair's_order": {"agree": 3, "disagree": 0}}, "r²SCAN against r²SCAN+rVV10": {"on_each_member's_sign": {"agree": 3, "disagree": 0}, "on_each_pair's_order": {"agree": 3, "disagree": 0}, "mean_difference": -67.6, "mean_absolute_difference_as_percent_of_the_mean_size": 13.2, "mean_absolute_difference_in_changes_between_members_as_percent_of_their_mean_size": 9.1}, "PBEsol against r²SCAN+rVV10": {"on_each_member's_sign": {"agree": 3, "disagree": 0}, "on_each_pair's_order": {"agree": 3, "disagree": 0}, "mean_difference": -80.1, "mean_absolute_difference_as_percent_of_the_mean_size": 15.6, "mean_absolute_difference_in_changes_between_members_as_percent_of_their_mean_size": 37.7}, "LDA against r²SCAN+rVV10": {"on_each_member's_sign": {"agree": 3, "disagree": 0}, "on_each_pair's_order": {"agree": 3, "disagree": 0}, "mean_difference": 8.83, "mean_absolute_difference_as_percent_of_the_mean_size": 1.7, "mean_absolute_difference_in_changes_between_members_as_percent_of_their_mean_size": 33.5}, "one-shot HSE06 against r²SCAN+rVV10": {"on_each_member's_sign": {"agree": 3, "disagree": 0}, "on_each_pair's_order": {"agree": 3, "disagree": 0}, "mean_difference": -90.9, "mean_absolute_difference_as_percent_of_the_mean_size": 17.7, "mean_absolute_difference_in_changes_between_members_as_percent_of_their_mean_size": 40.4}, "HSE06 against r²SCAN+rVV10": {"on_each_member's_sign": {"agree": 3, "disagree": 0}, "on_each_pair's_order": {"agree": 3, "disagree": 0}, "mean_difference": -91.1, "mean_absolute_difference_as_percent_of_the_mean_size": 17.8, "mean_absolute_difference_in_changes_between_members_as_percent_of_their_mean_size": 40.8}}}, {"quantity": "the film's gap, in eV", "methods_and_checks": ["Single points, in VASP unless another code is named, on r²SCAN+rVV10 structures that the learned potential PET-MAD searched, at 0 K with static nuclei. One-shot HSE06 is HSE06's energy and levels on r²SCAN+rVV10's orbitals, without self-consistency. The crystals' ionisation energies in HSE06, one-shot or self-consistent, against 9 from photoemission on oxides and GaN: 7% off on average (our mark is 10%), and 3 are too large in size; the changes between them are 71% off (mark 50%), and 24 of 27 go the right way. This missed our marks. A search with twice the effort, from another seed, found a lower form, by over 0.02 J/m², in 0 of 40 bare films that keep their phase. The largest gain was 0.00 J/m², or 0% of their mean surface energy. The records give the forms so found, but a film with no such start may have missed as much. One-shot gaps are wider than self-consistent ones by 10% in TiO2, 32% in CeO2, and within 5% of them in our other compounds that had both."], "members": [{"member": "HfO2", "r²SCAN+rVV10": 4.3, "one-shot HSE06": 5.56, "HSE06": 5.45}, {"member": "ZrO2", "r²SCAN+rVV10": 3.95, "one-shot HSE06": 5.16, "HSE06": 5.06}, {"member": "Hf0.5Zr0.5O2", "r²SCAN+rVV10": 4.03, "one-shot HSE06": 5.25, "HSE06": 5.15}], "agreement": {"margin": 0.05, "all methods": {"on_each_member's_sign": {"agree": 3, "disagree": 0}, "on_each_pair's_order": {"agree": 3, "disagree": 0}}, "one-shot HSE06 against r²SCAN+rVV10": {"on_each_member's_sign": {"agree": 3, "disagree": 0}, "on_each_pair's_order": {"agree": 3, "disagree": 0}, "mean_difference": 1.23, "mean_absolute_difference_as_percent_of_the_mean_size": 30.0, "mean_absolute_difference_in_changes_between_members_as_percent_of_their_mean_size": 14.3}, "HSE06 against r²SCAN+rVV10": {"on_each_member's_sign": {"agree": 3, "disagree": 0}, "on_each_pair's_order": {"agree": 3, "disagree": 0}, "mean_difference": 1.13, "mean_absolute_difference_as_percent_of_the_mean_size": 27.5, "mean_absolute_difference_in_changes_between_members_as_percent_of_their_mean_size": 11.4}}}, {"quantity": "the crystal's ionisation energy through the film's faces, as their mean, in eV", "methods_and_checks": ["Single points, in VASP unless another code is named, on r²SCAN+rVV10 structures that the learned potential PET-MAD searched, at 0 K with static nuclei. One-shot HSE06 is HSE06's energy and levels on r²SCAN+rVV10's orbitals, without self-consistency. The crystals' ionisation energies in HSE06, one-shot or self-consistent, against 9 from photoemission on oxides and GaN: 7% off on average (our mark is 10%), and 3 are too large in size; the changes between them are 71% off (mark 50%), and 24 of 27 go the right way. This missed our marks. A search with twice the effort, from another seed, found a lower form, by over 0.02 J/m², in 0 of 40 bare films that keep their phase. The largest gain was 0.00 J/m², or 0% of their mean surface energy. The records give the forms so found, but a film with no such start may have missed as much. One-shot gaps are wider than self-consistent ones by 10% in TiO2, 32% in CeO2, and within 5% of them in our other compounds that had both."], "members": [{"member": "HfO2", "r²SCAN+rVV10": 8.2, "one-shot HSE06": 8.94, "HSE06": 8.95}, {"member": "ZrO2", "r²SCAN+rVV10": 8.04, "one-shot HSE06": 8.77, "HSE06": 8.78}, {"member": "Hf0.5Zr0.5O2", "r²SCAN+rVV10": 8.11, "one-shot HSE06": 8.84, "HSE06": 8.85}], "agreement": {"margin": 0.05, "all methods": {"on_each_member's_sign": {"agree": 3, "disagree": 0}, "on_each_pair's_order": {"agree": 3, "disagree": 0}}, "one-shot HSE06 against r²SCAN+rVV10": {"on_each_member's_sign": {"agree": 3, "disagree": 0}, "on_each_pair's_order": {"agree": 3, "disagree": 0}, "mean_difference": 0.733, "mean_absolute_difference_as_percent_of_the_mean_size": 9.0, "mean_absolute_difference_in_changes_between_members_as_percent_of_their_mean_size": 6.2}, "HSE06 against r²SCAN+rVV10": {"on_each_member's_sign": {"agree": 3, "disagree": 0}, "on_each_pair's_order": {"agree": 3, "disagree": 0}, "mean_difference": 0.743, "mean_absolute_difference_as_percent_of_the_mean_size": 9.2, "mean_absolute_difference_in_changes_between_members_as_percent_of_their_mean_size": 6.2}}}, {"quantity": "the mean surface stress, in N/m", "methods_and_checks": ["Single points, in VASP unless another code is named, on r²SCAN+rVV10 structures that the learned potential PET-MAD searched, at 0 K with static nuclei. One-shot HSE06 is HSE06's energy and levels on r²SCAN+rVV10's orbitals, without self-consistency. It hasn't been checked against measurements. A search with twice the effort, from another seed, found a lower form, by over 0.02 J/m², in 0 of 40 bare films that keep their phase. The largest gain was 0.00 J/m², or 0% of their mean surface energy. The records give the forms so found, but a film with no such start may have missed as much."], "members": [{"member": "HfO2", "r²SCAN+rVV10": 5.0}, {"member": "ZrO2", "r²SCAN+rVV10": 4.83}, {"member": "Hf0.5Zr0.5O2", "r²SCAN+rVV10": 4.87}]}]}